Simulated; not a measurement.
{"formula": "Mg2In", "space_group": "Pmmn", "property": "Bader charges", "method": {"name": "r²SCAN, with Bader's analysis of the density", "program": "our DFT code", "known_error": "In our tests on over 100 crystals, our DFT code's and VASP's mean charges of an element differed by 0.01 e in the median, and by about 0.3 e at most, in perchlorates, where our DFT code's match a calculation with all the electrons."}, "notes": ["Sites are numbered by element in the order of the structure's list, and are given only where an element's atoms differ by 0.05 e or more.", "A Bader charge is not an oxidation state: in a salt it's usually smaller, and in an alloy it also counts how the atoms share the space.", "Our own script averages the atoms' charges, and gives any maximum of the density on a bond between two like atoms of a non-metal or metalloid to those atoms.", "Electrons between the atoms, as in an electride, count as an atom's unless the density has a maximum there."], "structure": {"origin_choice": 2, "cell": {"a": 3.351, "b": 4.888, "c": 8.301}, "sites": [["Mg", "2a", 0.25, 0.25, 0.1137], ["Mg", "2b", 0.25, 0.75, 0.5505], ["In", "2a", 0.25, 0.25, 0.7602]], "relaxed_in": "r²SCAN", "starting_structure": "a calculated one from the Alexandria database"}, "values": {"mean_charges_e": {"Mg": 1.35, "In": -2.7}, "charges_of_unlike_sites_e": {"Mg1": 1.38, "Mg2": 1.32}, "mean_basin_volumes_Å3": {"Mg": 9.1, "In": 49.8}}, "ground_state": {"method": "r²SCAN", "program": "our DFT code", "energy_above_hull_meV_per_atom": 9, "magnetic_order": "none"}, "notes_on_the_results": {"notes": ["The remaining notes are on the crystal's structure and ground state.", "The crystal lies 9 meV per atom above another structure of this formula, one from the Materials Project in space group P-62m."]}, "run_times": {"this_property": ["Our DFT code, r²SCAN single point with Bader charges (6 atoms, 588 k-points): 26 s on 4 vCPUs (Intel Xeon)."]}}